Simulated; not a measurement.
{"formula": "P4O10", "space_group": "R3c", "property": "relaxed structure and ground state", "method": {"name": "AM05", "program": "VASP 6.6.1", "in_general": "The crystal is relaxed with density functional theory in VASP, a plane-wave PAW code, using AM05, a GGA functional, with spin. DFT starts from a learned potential's guess (PET-MAD or PET-OMat) where that lies near the starting structure, and from the starting structure too where the guess goes far. A few collinear magnetic orders are tried wherever a moment survives, and the relaxation keeps the starting symmetry unless such an order lowers it. All this is at 0 K, for perfectly ordered crystals, without zero-point energy, spin–orbit coupling, a Hubbard U or long-range dispersion forces. VASP gives the energies, forces and stresses, and our own optimiser moves the atoms and the cell, with the stress corrected for the finite cutoff."}, "notes": ["Its formula, as written here, counts as 2 formula units."], "caution": "Some of these results are doubtful; see the notes after them.", "structure": {"cell": {"a": 11.696, "c": 14.313}, "sites": [["P", "6a", 0, 0, 0], ["P", "18b", 0.0782, 0.1608, 0.161], ["O", "6a", 0, 0, 0.399], ["O", "18b", 0.0696, 0.143, 0.0491], ["O", "18b", 0.1437, 0.2954, 0.1947], ["O", "18b", 0.143, 0.0696, 0.6923]], "relaxed_in": "AM05", "starting_structure": "a measured one from the Crystallography Open Database", "before_relaxation": {"space_group": "R3c", "cell": {"a": 10.229, "c": 13.526}, "sites": [["P", "6a", 0, 0, 0], ["P", "18b", 0.0152, 0.1641, 0.1688], ["O", "6a", 0, 0, 0.3883], ["O", "18b", 0.0169, 0.1468, 0.0515], ["O", "18b", 0.0275, 0.2974, 0.207], ["O", "18b", 0.1417, 0.0169, 0.7004]]}}, "values": {"volume_Å3_per_atom": 20.19, "density_g_per_cm3": 1.67, "band_gap_eV": 5.85, "magnetic_order": "none"}, "measured": ["The calculation began from the structure of COD 2310555 (Cruickshank, Acta Crystallographica 17, 677, 1964)."], "notes_on_the_results": {"notes": ["Relaxed P₄O₁₀ (its formula unit is taken as P₂O₅): space group R3c, which is within 0.1 Å of space group I-43m, 28 atoms in the primitive cell, 20.19 Å³ per atom, 1.67 g/cm³", "Neighbours: P1 has 4 O (1 at 1.45 and 3 at 1.61 Å). P2 has 4 O (1 at 1.45 and 3 at 1.61 Å). O1 has 1 P at 1.45 Å. O2 has 2 P at 1.61 Å (122° apart). O3 has 1 P at 1.45 Å. O4 has 2 P at 1.61 Å (122° apart).", "The strongest bonds, judged by their lengths, form separate P₄O₁₀ groups, and the shortest contact between those is O–O at 3.29 Å.", "DFT ends in this structure from the starting structure.", "Elemental O couldn't be calculated in AM05, so there is no formation energy.", "Magnetism: no moments survive from a start with parallel spins.", "Band gap (AM05): 5.85 eV. Whether it is direct is left open, since the calculated cell is nearly 2 copies of a smaller one, whose bands it folds together."], "on_the_method": {"caveats": ["Its layers, chains or molecules are all but unbound in this functional, so its volume probably depends on where the relaxation stopped."]}}, "run_times": {"this_calculation": ["VASP, AM05 single point, 2 runs (28 atoms, 3×3×3 k-mesh, spin-polarised, light settings): 10 to 13 min each on 32 vCPUs.", "The learned potential PET-OMat, finite-difference Hessian to precondition DFT's relaxation, 6 runs (28 atoms): 9 to 21 s each on 4 vCPUs, summing to 79 s.", "VASP, AM05 relaxation, with its SCF unconverged, 2 runs (28 atoms, 3×3×3 k-mesh): 32 min to 1.7 h each on 32 vCPUs (AMD EPYC).", "VASP, check of an input that wasn't run, unfinished: 2 s on 32 vCPUs (AMD EPYC).", "VASP, AM05 relaxation, unconverged (28 atoms, 3×3×3 k-mesh, 26 steps): 4.5 h on 32 vCPUs (AMD EPYC).", "VASP, AM05 relaxation, 4 runs (28 atoms): from 23 min (2×2×2 k-mesh, 3 steps) to 2.4 h (3×3×3 k-mesh, 8 steps) on 32 vCPUs (AMD EPYC), summing to 4.4 h.", "VASP, AM05 single point with band energies (28 atoms, 3×3×3 k-mesh, bands at 30 k-points): 14 min on 32 vCPUs (AMD EPYC).", "Together these used 377 vCPU-hours."]}}